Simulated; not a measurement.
{"formula": "ScPt2Ga", "space_group": "P6_3/mmc", "property": "electric field gradients and quadrupole couplings", "method": {"name": "r²SCAN", "program": "dft", "known_error": "These runs use's own PAW data, which differ from the ground state's."}, "notes": ["The gradients are for atoms at rest. Vzz is the tensor's principal value of largest size. A coupling is the size of eQVzz/h, for the isotope's tabulated quadrupole moment Q (Stone, IAEA, INDC(NDS)-0833, 2021).", "Spin–orbit coupling is left out, which can move the gradients at and beside Pt. In our tests it moved some heavy elements' by next to nothing, and Bi's in Bi₂Se₃ by over half.", "We haven't compared a gradient at Pt with measurement, so the known error doesn't cover it."], "caution": "Some of these results are doubtful; see the notes after them.", "values": {"sites": {"Sc": {"Vzz_1e21_V_per_m2": -1.76, "asymmetry": 0.0, "isotope": "45Sc", "quadrupole_coupling_size_MHz": 9.38, "highest_NQR_line_MHz": 2.01}, "Pt": {"Vzz_1e21_V_per_m2": -18.0, "asymmetry": 0.0, "Vzz_axis": "along c (towards a neighbouring Pt)"}, "Ga": {"Vzz_1e21_V_per_m2": 9.12, "asymmetry": 0.0, "isotope": "69Ga", "quadrupole_coupling_size_MHz": 37.7, "highest_NQR_line_MHz": 18.9}}}, "structure": {"cell": {"a": 4.263, "c": 8.672}, "sites": [["Sc", "2c", "1/3", "2/3", 0.25], ["Pt", "4f", "1/3", "2/3", 0.5893], ["Ga", "2a", 0, 0, 0]], "relaxed_in": "r²SCAN", "starting_structure": "a calculated one from the Open Quantum Materials Database"}, "ground_state": {"method": "r²SCAN", "program": "dft", "energy_above_hull_meV_per_atom": 7, "magnetic_order": "none"}, "notes_on_the_results": {"notes": ["By Löwdin's projections in the DFT code, Pt's d orbitals hold 9.03 electrons, and dxy + dx²−y² − (dxz + dyz)/2 − dz² is −0.08, with z along the axis of Vzz. These counts move charge from anions to cations, so they compare only between sites with like neighbours, and to about 0.03 electron. A positive imbalance makes Vzz more positive, but uneven p orbitals, which aren't counted, often outweigh it.", "The gradient at Pt is what is left of large parts that cancel.", "At Sc and Ga, a coarser mesh of k-points may change the gradient by up to a quarter, or by 0.04 × 10²¹ V/m² where it is small."]}, "run_times": {"this_property": ["r²SCAN single point with electric field gradients (8 atoms, 3,610 k-points): 36 s on 4 vCPUs (Intel Xeon).", "r²SCAN single point with electric field gradients on a coarser k-mesh as a check (8 atoms, 1,800 k-points): 57 s on 4 vCPUs (Intel Xeon).", "r²SCAN single point (8 atoms, 864 k-points): 20 s on 4 vCPUs (AMD EPYC).", "Together these used 7.5 vCPU-minutes."]}}